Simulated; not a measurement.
{"formula": "NiRh2", "space_group": "Cmcm", "property": "band gap", "method": {"name": "HSE06, without phonons or spin–orbit coupling", "program": "dft", "known_error": "In our tests HSE06 closed several narrow gaps, of up to 0.3 eV, and an optical one of 0.75 eV. A zero can also be false where the real crystal has a lower symmetry."}, "notes": ["The remaining notes are on the crystal's structure and ground state.", "r²SCAN can give a metal moments that are too large, or that the real one lacks, and can choose the wrong order."], "values": {"band_gap_eV": 0.0}, "structure": {"cell": {"a": 3.712, "b": 11.225, "c": 3.718}, "sites": [["Ni", "4c", 0, 0.0807, 0.25], ["Rh", "4c", 0, 0.4186, 0.25], ["Rh", "4c", 0, 0.752, 0.25]], "relaxed_in": "r²SCAN", "starting_structure": "a calculated one from the Alexandria database"}, "ground_state": {"method": "r²SCAN", "program": "dft", "energy_above_hull_meV_per_atom": 39, "band_gap_eV": 0.0, "magnetic_order": "ferromagnetic"}, "notes_on_the_results": {"notes": ["Neither spin has a gap at the Fermi level in HSE06."]}, "run_times": {"this_property": ["HSE06 single point with band energies (6 atoms, 300 k-points, bands at 13 k-points, spin-polarised): 45 s on 16 vCPUs (AMD EPYC).", "HSE06 single point (6 atoms, 300 k-points, spin-polarised): 30 s on 16 vCPUs (AMD EPYC).", "Together these used 20 vCPU-minutes."]}}